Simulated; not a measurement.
{"formula": "Ca2AlTaO6", "space_group": "I4/m", "property": "infrared spectrum", "method": {"name": "r²SCAN, from the harmonic vibrations at Γ and the Born charges", "program": "dft", "known_error": "In our tests of r²SCAN on 200 measured infrared and Raman lines of 41 crystals, half of the frequencies were within 1.6% and nine in ten within 7%, soft ones worst, but no intensity was compared with a measurement."}, "notes": ["By symmetry, the optical modes are 3Ag + 3Bg + 3Eg, seen in Raman spectra alone; 4Au + 5Eu, seen in infrared spectra alone; and Bu, seen in neither.", "Only a few kinds of bond are examined in naming a mode's motion, so it may also stretch others.", "An imaginary frequency means that in r²SCAN the crystal would distort along that vibration.", "The lines are at their harmonic, transverse frequencies, and a negative one is imaginary. Stability away from Γ wasn't calculated. Intensities are areas, averaged over directions and for a mole of the formula as it's written. A relative one has the largest as 100, and is null where symmetry forbids the line. Brackets give the direction of the field that is absorbed. Only the main shares of the kinetic energy are given.", "The values leave out spin–orbit coupling.", "The remaining notes are on the crystal's structure and ground state.", "In a wide-gap oxide of Ti, V, Nb, Ta, Mo or W, the gap in r²SCAN is typically 0 to 15% below the measured edge of absorption, by our tests.", "With spin–orbit coupling a gap in r²SCAN is usually too narrow, so it needn't be nearer the real one than the gap without."], "caution": "Some of these results are doubtful; see the notes after them.", "structure": {"cell": {"a": 5.36, "c": 7.723}, "sites": [["Ca", "4d", 0, 0.5, 0.25], ["Al", "2a", 0, 0, 0], ["Ta", "2b", 0, 0, 0.5], ["O", "4e", 0, 0, 0.2448], ["O", "8h", 0.1916, 0.2986, 0]], "relaxed_in": "r²SCAN", "starting_structure": "a calculated one, made by putting other elements into a structure from the Materials Project or the Crystallography Open Database and relaxing it with the learned potential PET-OMat"}, "values": {"infrared_active_lines": 9, "strongest_line_cm-1": null, "as_calculated_for_the_unstable_structure": {"strongest_line_cm-1": 268, "its_intensity_km_per_mol": 1992, "total_intensity_km_per_mol": 10624, "highest_polar_longitudinal_frequency_cm-1": 827, "lines": [{"frequency_cm-1": -106, "symmetry": "Eg", "relative_intensity": null, "raman_active": true, "kinetic_energy": "O 92%"}, {"frequency_cm-1": 152, "symmetry": "Eu (⊥ c)", "relative_intensity": 78, "raman_active": false, "kinetic_energy": "Ca 72%, O 22%"}, {"frequency_cm-1": 192, "symmetry": "Eg", "relative_intensity": null, "raman_active": true, "kinetic_energy": "Ca 91%"}, {"frequency_cm-1": 212, "symmetry": "Au (∥ c)", "relative_intensity": 21, "raman_active": false, "kinetic_energy": "Ca 79%, Ta 15%"}, {"frequency_cm-1": 212, "symmetry": "Bg", "relative_intensity": null, "raman_active": true, "kinetic_energy": "Ca 99%"}, {"frequency_cm-1": 268, "symmetry": "Eu (⊥ c)", "relative_intensity": 100, "raman_active": false, "kinetic_energy": "O 56%, Ta 37%"}, {"frequency_cm-1": 270, "symmetry": "Ag", "relative_intensity": null, "raman_active": true, "kinetic_energy": "O 100%"}, {"frequency_cm-1": 291, "symmetry": "Au (∥ c)", "relative_intensity": 87, "raman_active": false, "kinetic_energy": "O 68%, Ta 31%"}, {"frequency_cm-1": 292, "symmetry": "Eu (⊥ c)", "relative_intensity": 22, "raman_active": false, "kinetic_energy": "O 93%"}, {"frequency_cm-1": 319, "symmetry": "Bu", "relative_intensity": null, "raman_active": false, "kinetic_energy": "O 100%"}, {"frequency_cm-1": 441, "symmetry": "Eu (⊥ c)", "relative_intensity": 63, "raman_active": false, "kinetic_energy": "Al 89%", "motion": "stretches Al–O"}, {"frequency_cm-1": 455, "symmetry": "Au (∥ c)", "relative_intensity": 31, "raman_active": false, "kinetic_energy": "Al 92%", "motion": "stretches Al–O"}, {"frequency_cm-1": 474, "symmetry": "Eg", "relative_intensity": null, "raman_active": true, "kinetic_energy": "O 99%"}, {"frequency_cm-1": 484, "symmetry": "Bg", "relative_intensity": null, "raman_active": true, "kinetic_energy": "O 99%"}, {"frequency_cm-1": 608, "symmetry": "Bg", "relative_intensity": null, "raman_active": true, "kinetic_energy": "O 100%", "motion": "stretches Ta–O and Al–O"}, {"frequency_cm-1": 618, "symmetry": "Ag", "relative_intensity": null, "raman_active": true, "kinetic_energy": "O 100%", "motion": "stretches Ta–O and Al–O"}, {"frequency_cm-1": 651, "symmetry": "Eu (⊥ c)", "relative_intensity": 85, "raman_active": false, "kinetic_energy": "O 98%", "motion": "stretches Ta–O and Al–O"}, {"frequency_cm-1": 680, "symmetry": "Au (∥ c)", "relative_intensity": 46, "raman_active": false, "kinetic_energy": "O 98%", "motion": "stretches Ta–O and Al–O"}, {"frequency_cm-1": 878, "symmetry": "Ag", "relative_intensity": null, "raman_active": true, "kinetic_energy": "O 100%", "motion": "stretches Ta–O and Al–O"}]}}, "ground_state": {"method": "r²SCAN", "program": "dft", "energy_above_hull_meV_per_atom": 15, "magnetic_order": "none"}, "notes_on_the_results": {"notes": ["The second strongest line, at 291 cm⁻¹, is 87% as strong as the strongest, so a small error could make them change places. No line or strength counts as a value, since the structure is unstable.", "The Born charges, as means over directions and each element's atoms, are 2.50 for Ca, 3.81 for Al, 6.03 for Ta and −2.47 for O. A line's dipole needn't follow from the mean Born charges, since their principal values run from −3.72 to −1.78 for O.", "The remaining notes are on the crystal's structure and ground state.", "The crystal lies 15 meV per atom above another structure of this formula, one from OQMD in space group P2_1/c."]}, "run_times": {"this_property": ["r²SCAN DFPT Γ-point phonons, permittivity and Born charges with their ground state (10 atoms, 75 k-points, further k-points of its own for the field's response): 10 s on 16 vCPUs (AMD EPYC)."]}}